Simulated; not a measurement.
{"formula": "Hf3TiS8", "space_group": "R-3m", "property": "spin–orbit splittings at the band edges", "method": {"name": "r²SCAN with spin–orbit coupling", "program": "dft", "known_error": "In our tests on 11 semiconductors with no atom heavier than tellurium, r²SCAN's split-off energies were typically 5% under the measured ones (in Carrier and Wei, arXiv:cond-mat/0403409), while its gaps are usually too narrow, and its spin splittings have had only one test against measurement (Sakano et al., arXiv:1205.3005)."}, "notes": ["The bands, and so the gap, were made self-consistent with spin–orbit coupling, with no atom moved.", "The crystal has an inversion, which with time reversal keeps every level twofold, so no band's spins are split."], "caution": "The crystal's structure or ground state is in some doubt; see the notes after the results.", "structure": {"cell": {"a": 7.165, "c": 17.959}, "sites": [["Hf", "9d", 0.5, 0, 0.5], ["Ti", "3b", 0, 0, 0.5], ["S", "6c", 0, 0, 0.2476], ["S", "18h", 0.1615, 0.8385, 0.579]], "relaxed_in": "r²SCAN+rVV10", "starting_structure": "a calculated one from the Alexandria database"}, "values": {"r²SCAN_gap_without_the_coupling_eV": 0.86, "r²SCAN_gap_with_the_coupling_eV": 0.8, "valence_top_at": "Γ", "conduction_bottom_at": "Γ", "valence_spin_splitting_meV": 0, "valence_spin_splitting_coefficient_α_eV_Å": 0, "conduction_spin_splitting_meV": 0, "conduction_spin_splitting_coefficient_α_eV_Å": 0}, "ground_state": {"method": "r²SCAN+rVV10", "program": "dft", "energy_above_hull_meV_per_atom": 21, "magnetic_order": "none"}, "notes_on_the_results": {"notes": ["Without the coupling, the conduction edge at Γ has three levels within 23 meV. With it, the second pair of levels there lies 25 meV higher than the first, and the third 49 meV higher. The closest fit to one threefold level has a split-off energy of 33 meV, with the reverse of the coupling's sign in p orbitals. That doesn't count as a value, since unrelated levels can fit so small an energy by chance.", "Without the coupling, the valence edge isn't a threefold level that lies clear of the other bands, so it gets no split-off energy.", "The remaining notes are on the crystal's structure and ground state.", "The crystal's relaxation began in space group C2/m with 12 atoms in the primitive cell, and ended within 0.03 Å of the higher symmetry of space group R-3m.", "At its size, the gap in r²SCAN+rVV10 is typically 20 to 40% too narrow, by our tests, and can be under half the real one."]}, "run_times": {"this_property": ["r²SCAN single point, 2 runs (12 atoms): 12 s (48 k-points) and 17 s (144 k-points) on 4 vCPUs (AMD EPYC).", "r²SCAN single point with band energies, 4 runs (12 atoms, 108 k-points): from 8 s (bands at 38 k-points) to 14 s (bands at 145 k-points) on 16 vCPUs (AMD EPYC), summing to 40 s.", "r²SCAN+SOC single point with band energies (12 atoms, 60 k-points, with a search for the band edges over many further k-points): 20 s on 16 vCPUs (AMD EPYC).", "Together these used 18 vCPU-minutes."]}}